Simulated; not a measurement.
{"formula": "SrRhIrO6", "space_group": "P312", "property": "band gap", "method": {"name": "HSE06, without phonons or spin–orbit coupling", "program": "The DFT code for HSE06 without symmetry, with its own PAW data, and the DFT code for the rest", "known_error": "In our one test on a magnet of a 4d or 5d metal HSE06's gap was about 2 eV wider than the measured one, and in 44 magnetic insulators of 3d metals it missed by 0.7 eV on average."}, "notes": ["Whether the gap is direct is judged in the zone of the magnetic cell, which is twice as large as the crystal's primitive cell and folds its bands.", "HSE06 with spin–orbit coupling isn't set up here for magnets.", "Spin–orbit coupling, which is left out, may change this gap.", "An atomic sphere holds only a third to three quarters of a 4d or 5d ion's spin.", "The remaining notes are on the crystal's structure and ground state.", "The magnetic orders were compared without spin–orbit coupling, which is strong on Rh and Ir, and can change which is lowest.", "r²SCAN can choose the wrong magnetic order, or give one to a crystal that really has none."], "caution": "Some of these results are doubtful; see the notes after them.", "values": {"band_gap_eV": 1.02, "gap_type": "direct", "least_direct_gap_eV": 1.02, "band_gap_with_spin_orbit_eV": null, "sizes_of_the_largest_moments_within_atomic_spheres_μB": {"Ir": 1.06, "Rh": 0.57, "O": 0.31}}, "structure": {"cell": {"a": 5.21, "c": 5.323}, "sites": [["Sr", "1a", 0, 0, 0], ["Rh", "1d", "1/3", "2/3", 0.5], ["Ir", "1f", "2/3", "1/3", 0.5], ["O", "6l", 0.3755, 0.0053, 0.6983]], "relaxed_in": "r²SCAN", "starting_structure": "a calculated one from the Alexandria database"}, "ground_state": {"method": "r²SCAN", "program": "dft", "energy_above_hull_meV_per_atom": 26, "band_gap_eV": 0.05, "band_gap_with_spin_orbit_eV": 0.0, "magnetic_order": "antiferromagnetic"}, "notes_on_the_results": {"notes": ["HSE06 was run without symmetry, from five starts, in each of which it was first converged with the atoms moved at random by about 0.03 Å in each coordinate.", "All five reached the state that is given.", "That state lies 5.5 meV per atom below the one that HSE06 reaches from the usual start, with symmetry, on the same structure.", "Further starts, or a larger cell, might reach a lower state.", "The structure wasn't relaxed in HSE06's state, and any distortion would change the gap.", "If that state has less symmetry than the structure, an edge may lie at only some of the k-points that the structure makes equivalent.", "HSE06 can hold up moments and open a false gap in a compound of a 4d or 5d metal that is really a metal, as many ruthenates and molybdates are.", "The remaining notes are on the crystal's structure and ground state.", "In its magnetic order, a distortion strains the crystal by up to 1.3% and shifts atoms by up to 0.02 Å, which is averaged out in the structure that is given."]}, "run_times": {"this_property": ["HSE06 single point with band energies, 2 runs (18 atoms, 36 k-points, spin-polarised): 95 s (bands at 7 k-points) and 96 s (bands at 5 k-points) on 16 vCPUs (AMD EPYC).", "PBEsol+U single point, 6 runs (18 atoms, 12 k-points, spin-polarised): 8 to 14 s each on 4 vCPUs (AMD EPYC), summing to 67 s.", "PBEsol+U search for the lowest filling of the orbitals (18 atoms, 12 k-points, spin-polarised, light settings): 52 s on 4 vCPUs (AMD EPYC).", "HSE06 single point with band energies (18 atoms, 36 k-points, bands at 7 k-points, spin-polarised): 6.3 min on 16 vCPUs (AMD EPYC).", "HSE06 single point with band energies (18 atoms, 36 k-points, spin-polarised, from the usual start, bands at 12 k-points): 55 s on 16 vCPUs (Intel Xeon).", "HSE06 search for a lower state (18 atoms, 36 k-points, spin-polarised, without symmetry, with all 5 starts and their SCFs on moved atoms, bands at 18 k-points): 28 min on 16 vCPUs (Intel Xeon).", "Together these used 10 vCPU-hours."]}}